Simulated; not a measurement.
{"material": "amorphous Si₀.₆Zr₀.₄O₁.₄₅N₀.₃₆ on GaN", "family": "amorphous insulators on GaN and silicon carbide", "design": {"channel": "GaN", "host": "Si", "guest": "Zr", "share": 0.4, "nitrogen": 0.2}, "what": "one cell of amorphous Si₀.₆Zr₀.₄O₁.₄₅N₀.₃₆", "formula": "Zr16N14O59Si24", "method": "Quenched from the melt with the learned potential PET-MAD, which also gave the vibrations, and relaxed with its cell in r²SCAN (our DFT code). The gap with vibrations is from one snapshot, so its difference from the gap at rest is noisy. A gap is at Γ. It passes over one filled level for every 20 anions, and up to as many empty ones that are spread over fewer than ten atoms. The optical permittivity is from r²SCAN in VASP.", "check_against_measurements": {"summary": "Barriers for holes were compared with 18 photoemission values from three groups, mostly of simple oxides on GaN. A change of insulator within one group's values was 0.63 eV off, against 1.03 eV for predicting no change, but among the metal oxides alone it was hardly better than predicting no change. Barriers for electrons failed the same check (1.6 eV off, no better than no change), and oxynitrides, the interface's own dipole and the other properties are unchecked.", "properties": {"barrier for holes": {"bar": "missed, with an error in a change of 0.63 eV, where 0.5 was allowed and predicting no change gives 1.03", "least_change_taken_as_resolved": "0.65 eV"}}, "failed": {"barrier for electrons": "an error in a change of 1.63 eV, against a bar of 0.50 and 1.60 for predicting no change"}}, "known_limit": "Against 12 measured cases on GaN and SiC, ten of this method's conduction edges were within about 0.8 eV, as often high as low. MgO's was about 3 eV too low, and that of an oxide of Al and Ti 1.5 eV too high. So a change in the barrier for electrons between insulators was no better than predicting none.", "caveats": ["By our own rule, a cell is partly crystallised if its cations' strongest Bragg peak is over half a perfect crystal's. Glassy ones have 0.15 to 0.4 of it, and some lie between.", "The hybrid's gaps of these glasses can miss those of real films by about 2 eV either way. Silica's is 9.9 eV against a measured 8.9 (Afanas'ev and Stesmans, 2000), and MgO's barriers on GaN are 2.3 eV for holes and 0.1 for electrons, against a measured 1.2 and 2.8 (Supardan and colleagues, 2019)."], "quench_ps": 14.4, "partly_crystallised": false, "density_g_cm3": 3.337, "optical_permittivity_zz": 3.228, "gap_ev": {"r2scan": 3.581, "hse06": 4.479, "dielectric_dependent_pbe0": 5.746, "dielectric_dependent_pbe0_with_vibrations": 6.158}, "cations": {"Si": {"anions_around": 4.0, "median_bond_angstrom": 1.647}, "Zr": {"anions_around": 5.188, "median_bond_angstrom": 2.087}}, "largest_force_left_ev_angstrom": 0.044, "structure_from_learned_potential": {"lattice_angstrom": [[11.768, 0.0, 0.0], [0.0, 11.768, 0.0], [0.0, 0.0, 11.768]], "sites_fractional": [["O", 0.8345, 0.1067, 0.441], ["O", 0.8796, 0.9569, 0.601], ["O", 0.2924, 0.5434, 0.026], ["O", 0.3083, 0.283, 0.6245], ["Si", 0.9022, 0.6153, 0.1131], ["Si", 0.5791, 0.7423, 0.5941], ["Si", 0.8707, 0.5293, 0.8857], ["Si", 0.6999, 0.7854, 0.135], ["O", 0.1598, 0.4129, 0.321], ["O", 0.9928, 0.7606, 0.6314], ["N", 0.0297, 0.6604, 0.0558], ["Zr", 0.3787, 0.0866, 0.3969], ["O", 0.4358, 0.9844, 0.5505], ["N", 0.7049, 0.4557, 0.1986], ["O", 0.02, 0.5443, 0.7027], ["Zr", 0.1893, 0.1039, 0.178], ["Si", 0.2347, 0.3347, 0.2365], ["O", 0.0266, 0.5861, 0.4885], ["O", 0.1573, 0.7496, 0.8076], ["Si", 0.6734, 0.9757, 0.9827], ["O", 0.7645, 0.5522, 0.4016], ["Si", 0.5899, 0.5458, 0.2023], ["O", 0.2587, 0.0797, 0.0286], ["Si", 0.1807, 0.0784, 0.9153], ["O", 0.6448, 0.3452, 0.5917], ["O", 0.8532, 0.3128, 0.0783], ["Si", 0.2004, 0.8777, 0.7597], ["O", 0.3663, 0.7416, 0.9438], ["O", 0.5138, 0.4329, 0.7617], ["O", 0.8814, 0.3914, 0.5862], ["O", 0.671, 0.8364, 0.0077], ["N", 0.495, 0.5412, 0.0956], ["O", 0.4918, 0.0298, 0.2863], ["Si", 0.7877, 0.6736, 0.4623], ["O", 0.2286, 0.1415, 0.8041], ["N", 0.9269, 0.5481, 0.2385], ["N", 0.0487, 0.8828, 0.0638], ["O", 0.6862, 0.067, 0.607], ["O", 0.5316, 0.5394, 0.3271], ["Si", 0.1539, 0.9535, 0.5202], ["Zr", 0.2561, 0.7995, 0.3105], ["Zr", 0.5324, 0.3138, 0.8783], ["O", 0.9797, 0.4366, 0.8882], ["Zr", 0.4768, 0.3113, 0.5899], ["O", 0.6201, 0.6832, 0.1784], ["O", 0.6737, 0.7419, 0.4928], ["O", 0.2752, 0.2087, 0.2956], ["O", 0.4096, 0.3499, 0.9821], ["Zr", 0.0119, 0.2615, 0.0516], ["O", 0.512, 0.1942, 0.746], ["Zr", 0.9285, 0.9917, 0.1183], ["Si", 0.0694, 0.4372, 0.7784], ["Zr", 0.4086, 0.6, 0.422], ["O", 0.0517, 0.9176, 0.4365], ["N", 0.0594, 0.3113, 0.7118], ["O", 0.1914, 0.4757, 0.8208], ["O", 0.258, 0.8595, 0.494], ["Zr", 0.0813, 0.5634, 0.3366], ["Si", 0.9755, 0.6278, 0.6074], ["O", 0.8802, 0.7585, 0.4112], ["Zr", 0.7418, 0.467, 0.6332], ["Si", 0.4733, 0.5399, 0.6783], ["O", 0.0353, 0.2272, 0.5133], ["Si", 0.8184, 0.0787, 0.5726], ["O", 0.3483, 0.4018, 0.1979], ["N", 0.8214, 0.5316, 0.0203], ["O", 0.5911, 0.0409, 0.0752], ["Zr", 0.2743, 0.6196, 0.8711], ["O", 0.596, 0.614, 0.657], ["N", 0.433, 0.4827, 0.5544], ["O", 0.4642, 0.2115, 0.4563], ["Zr", 0.4128, 0.712, 0.0979], ["Si", 0.3862, 0.4528, 0.0739], ["O", 0.4608, 0.8715, 0.1269], ["O", 0.8346, 0.6257, 0.5883], ["Si", 0.9563, 0.2822, 0.6164], ["O", 0.0546, 0.1269, 0.9519], ["N", 0.8709, 0.3426, 0.3375], ["O", 0.6665, 0.8919, 0.2186], ["O", 0.6601, 0.3555, 0.9786], ["Si", 0.7543, 0.4086, 0.0676], ["Si", 0.9718, 0.8903, 0.6753], ["Zr", 0.9458, 0.2044, 0.3578], ["Si", 0.5481, 0.9608, 0.1816], ["Si", 0.9733, 0.8389, 0.3489], ["Si", 0.093, 0.7637, 0.1342], ["O", 0.1802, 0.9442, 0.8766], ["O", 0.254, 0.9788, 0.2884], ["N", 0.0086, 0.1325, 0.1911], ["O", 0.9061, 0.6596, 0.8568], ["Si", 0.8178, 0.4674, 0.2964], ["O", 0.7794, 0.4798, 0.7949], ["N", 0.1603, 0.2879, 0.1242], ["Zr", 0.5653, 0.0225, 0.7031], ["N", 0.0713, 0.7551, 0.28], ["N", 0.1114, 0.9417, 0.6589], ["O", 0.3855, 0.6139, 0.7493], ["O", 0.8739, 0.1764, 0.6543], ["Si", 0.3776, 0.8595, 0.5741], ["O", 0.4025, 0.7296, 0.2876], ["O", 0.2398, 0.6321, 0.3856], ["O", 0.2345, 0.7554, 0.1407], ["O", 0.6289, 0.007, 0.8569], ["Zr", 0.0118, 0.7788, 0.9121], ["O", 0.8029, 0.0143, 0.0086], ["O", 0.9424, 0.893, 0.8078], ["Zr", 0.1813, 0.1952, 0.6502], ["O", 0.2165, 0.0755, 0.5072], ["O", 0.906, 0.9255, 0.27], ["O", 0.8299, 0.7391, 0.1339], ["O", 0.3263, 0.8692, 0.7048], ["O", 0.5841, 0.8503, 0.6768], ["N", 0.4466, 0.7411, 0.5351]]}, "structure_after_r2scan": {"lattice_angstrom": [[11.966, 0.274, -0.199], [0.274, 11.519, -0.033], [-0.199, -0.033, 11.827]], "sites_fractional": [["O", 0.8251, 0.1163, 0.4432], ["O", 0.8777, 0.9547, 0.5935], ["O", 0.2927, 0.5396, 0.0235], ["O", 0.3113, 0.2872, 0.6247], ["Si", 0.9028, 0.6172, 0.1132], ["Si", 0.5821, 0.7408, 0.5915], ["Si", 0.8759, 0.5297, 0.8864], ["Si", 0.6963, 0.7867, 0.1374], ["O", 0.1692, 0.4127, 0.3218], ["O", 0.9936, 0.7569, 0.6306], ["N", 0.0243, 0.6616, 0.0568], ["Zr", 0.3756, 0.0845, 0.3997], ["O", 0.4299, 0.9821, 0.5603], ["N", 0.7125, 0.4577, 0.1941], ["O", 0.016, 0.5391, 0.7059], ["Zr", 0.1876, 0.1015, 0.1736], ["Si", 0.2395, 0.3326, 0.2347], ["O", 0.0298, 0.5797, 0.4908], ["O", 0.1572, 0.7431, 0.8053], ["Si", 0.665, 0.9821, 0.9877], ["O", 0.7718, 0.561, 0.3894], ["Si", 0.5933, 0.5466, 0.2047], ["O", 0.2595, 0.0706, 0.0287], ["Si", 0.1854, 0.0781, 0.9118], ["O", 0.6448, 0.3459, 0.6013], ["O", 0.8548, 0.309, 0.072], ["Si", 0.198, 0.8722, 0.7602], ["O", 0.3552, 0.7421, 0.9453], ["O", 0.5115, 0.4347, 0.765], ["O", 0.8816, 0.3878, 0.5818], ["O", 0.6689, 0.8402, 0.0107], ["N", 0.4903, 0.5402, 0.1048], ["O", 0.4844, 0.0305, 0.2876], ["Si", 0.7898, 0.6795, 0.4588], ["O", 0.2385, 0.133, 0.8017], ["N", 0.9337, 0.5448, 0.236], ["N", 0.0401, 0.8871, 0.0624], ["O", 0.6858, 0.0695, 0.6102], ["O", 0.5428, 0.5412, 0.3309], ["Si", 0.151, 0.954, 0.5227], ["Zr", 0.2477, 0.7991, 0.3137], ["Zr", 0.5365, 0.3118, 0.879], ["O", 0.9888, 0.4333, 0.8933], ["Zr", 0.4783, 0.3085, 0.5925], ["O", 0.6195, 0.684, 0.1755], ["O", 0.6727, 0.7425, 0.4916], ["O", 0.2771, 0.2047, 0.2958], ["O", 0.4183, 0.3458, 0.9844], ["Zr", 0.0162, 0.2729, 0.0443], ["O", 0.5132, 0.1966, 0.7415], ["Zr", 0.9218, 0.9998, 0.1183], ["Si", 0.0725, 0.4319, 0.7813], ["Zr", 0.4125, 0.5971, 0.4177], ["O", 0.0498, 0.9234, 0.4356], ["N", 0.0613, 0.3052, 0.7121], ["O", 0.1939, 0.4702, 0.8191], ["O", 0.2551, 0.8558, 0.497], ["Zr", 0.0832, 0.5623, 0.3396], ["Si", 0.975, 0.6226, 0.6063], ["O", 0.878, 0.7673, 0.4121], ["Zr", 0.7443, 0.4651, 0.6341], ["Si", 0.4762, 0.5429, 0.6768], ["O", 0.0327, 0.2154, 0.5151], ["Si", 0.8136, 0.0819, 0.5728], ["O", 0.3507, 0.3962, 0.1981], ["N", 0.8251, 0.5339, 0.0179], ["O", 0.58, 0.0463, 0.0783], ["Zr", 0.2809, 0.6132, 0.8657], ["O", 0.5993, 0.6093, 0.6547], ["N", 0.4356, 0.4837, 0.5533], ["O", 0.4635, 0.2064, 0.4603], ["Zr", 0.4043, 0.7143, 0.1006], ["Si", 0.3883, 0.4489, 0.0771], ["O", 0.458, 0.8729, 0.1248], ["O", 0.8368, 0.6251, 0.5836], ["Si", 0.9575, 0.2748, 0.6171], ["O", 0.064, 0.1418, 0.9417], ["N", 0.8812, 0.3423, 0.3374], ["O", 0.661, 0.8941, 0.2221], ["O", 0.662, 0.3643, 0.9742], ["Si", 0.7582, 0.4119, 0.0631], ["Si", 0.9718, 0.8906, 0.6721], ["Zr", 0.9434, 0.1932, 0.3583], ["Si", 0.5411, 0.9636, 0.1821], ["Si", 0.9684, 0.8454, 0.35], ["Si", 0.0856, 0.7655, 0.1356], ["O", 0.1745, 0.9407, 0.8761], ["O", 0.2508, 0.9776, 0.2922], ["N", 0.0122, 0.1353, 0.1843], ["O", 0.908, 0.6607, 0.8556], ["Si", 0.8263, 0.4693, 0.2916], ["O", 0.7889, 0.476, 0.7945], ["N", 0.1641, 0.288, 0.1223], ["Zr", 0.5675, 0.0217, 0.7014], ["N", 0.0653, 0.7583, 0.2805], ["N", 0.1082, 0.9381, 0.6576], ["O", 0.3882, 0.6213, 0.7447], ["O", 0.8753, 0.1739, 0.6573], ["Si", 0.3734, 0.8565, 0.5794], ["O", 0.3955, 0.7305, 0.2866], ["O", 0.2415, 0.6301, 0.3859], ["O", 0.2249, 0.7556, 0.1433], ["O", 0.6204, 0.0137, 0.861], ["Zr", 0.0134, 0.7783, 0.909], ["O", 0.79, 0.0252, 0.0135], ["O", 0.9436, 0.8966, 0.8035], ["Zr", 0.1905, 0.1967, 0.6494], ["O", 0.2151, 0.0739, 0.5102], ["O", 0.902, 0.9405, 0.2724], ["O", 0.8264, 0.7402, 0.1419], ["O", 0.3214, 0.8632, 0.707], ["O", 0.5909, 0.8466, 0.6787], ["N", 0.4495, 0.7401, 0.5345]]}, "run_times": ["r²SCAN and HSE06 on the channel's crystal in our DFT code (4 atoms): 11 s on 16 vCPUs (Intel Xeon).", "melt, quench and vibrations of the glass with PET-MAD, 6 runs (113 atoms): 2,945 to 4,755 s each on 4 vCPUs (AMD EPYC).", "r²SCAN relaxation of the glass in our DFT code, 6 runs (113 atoms): 124 to 334 s each on 16 vCPUs (AMD EPYC, Intel Xeon).", "levels of the glass in our DFT code, once with HSE06 and twice with dielectric-dependent PBE0, 6 runs (113 atoms): 223 to 421 s each on 16 vCPUs (AMD EPYC, Intel Xeon).", "melt and quench of the insulator on the channel with PET-MAD, 10 runs (289 atoms): 1,328 to 1,519 s each on 16 vCPUs (AMD EPYC).", "r²SCAN relaxation of the stack in our DFT code, 10 runs (379 atoms): 303 to 977 s each on 16 vCPUs (AMD EPYC, Intel Xeon)."]}